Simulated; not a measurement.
{"formula": "C13H10BrN3O2", "space_group": "P-1", "property": "relaxed structure and formation energy", "method": {"name": "r²SCAN+rVV10", "program": "dft", "known_error": "On molecular and organic crystals with hydrogen in our tests, none with a Hubbard U, it put 14 formation energies 0.1 eV per atom below their measured enthalpies, and made volumes 5% too small, on average. Its competing phases and elements may have used any of our builds. Put on one zero, their energies agreed within 0.13 meV per atom in nine of ten, but about one magnetic run in fifty ended in another state."}, "notes": ["The hull is built from a list of measured and predicted phases of these elements, in the same method. Most of those were relaxed by a learned potential and then loosely by DFT, which in a few left the potential's cell as it was.", "The formation energy leaves out zero-point energy, which matters with so much hydrogen.", "The cohesive energy is relative to free atoms, and not to free molecules.", "An organic compound can lie far above the hull and still keep, since its bonds change only over high barriers.", "The groups are judged by their atoms' distances, and leave out bonds to metals.", "A label such as C1 counts that element's sites, in the structure's order.", "The formation energy is relative to graphite, H₂ molecules, O₂ molecules, N₂ molecules and solid Br₂.", "Our list of phases has no other structure of this formula, so none was compared.", "In a crystal of molecules, the gap in r²SCAN+rVV10 was typically 35 to 45% narrower than by G₀W₀ in our tests."], "structure": {"cell": {"a": 7.358, "b": 7.834, "c": 11.07, "alpha": 72.72, "beta": 84.94, "gamma": 74.43}, "sites": [["C", "2i", -0.015, 0.1157, 0.3246], ["C", "2i", 0.0391, 0.0261, 0.7201], ["C", "2i", 0.0768, 0.7037, 0.748], ["C", "2i", 0.1225, 0.9933, 0.8341], ["C", "2i", 0.1595, 0.6649, 0.8656], ["C", "2i", 0.1831, 0.8095, 0.9101], ["C", "2i", 0.2177, 0.4816, 0.9465], ["C", "2i", 0.2653, 0.7661, 0.0319], ["C", "2i", 0.3166, 0.5901, 0.1068], ["C", "2i", 0.329, 0.2609, 0.1145], ["C", "2i", 0.4169, 0.3281, 0.6229], ["C", "2i", 0.4028, 0.1617, 0.2417], ["C", "2i", 0.4905, 0.1338, 0.6138], ["H", "2i", 0.0581, 0.5915, 0.7158], ["H", "2i", 0.0542, 0.0847, 0.4137], ["H", "2i", 0.1403, 0.1062, 0.8656], ["H", "2i", 0.2866, 0.8777, 0.0637], ["H", "2i", 0.3146, 0.3321, 0.7002], ["H", "2i", 0.3488, 0.4159, 0.5342], ["H", "2i", 0.3802, 0.0798, 0.5907], ["H", "2i", 0.3774, 0.5471, 0.1996], ["H", "2i", 0.3964, 0.8784, 0.4564], ["H", "2i", 0.469, 0.6169, 0.3612], ["O", "2i", 0.4291, 0.2384, 0.3171], ["O", "2i", 0.4345, 0.9802, 0.2627], ["N", "2i", 0.2114, 0.3225, 0.9288], ["N", "2i", 0.2813, 0.1867, 0.0334], ["N", "2i", 0.2908, 0.4496, 0.0636], ["Br", "2i", 0.0505, 0.7255, 0.3817]], "relaxed_in": "r²SCAN+rVV10", "before_relaxation": {"source": "a measured one from the Crystallography Open Database", "space_group": "P-1", "cell": {"a": 7.692, "b": 7.901, "c": 11.323, "alpha": 72.27, "beta": 88.36, "gamma": 75.68}, "sites": [["C", "2i", 0.0004, 0.1136, 0.3212], ["C", "2i", 0.0247, 0.0261, 0.7216], ["C", "2i", 0.0605, 0.705, 0.7512], ["C", "2i", 0.111, 0.9908, 0.8332], ["C", "2i", 0.1483, 0.6668, 0.8671], ["C", "2i", 0.1739, 0.8079, 0.9089], ["C", "2i", 0.2117, 0.4814, 0.9468], ["C", "2i", 0.2642, 0.7629, 0.0295], ["C", "2i", 0.3198, 0.5893, 0.1021], ["C", "2i", 0.3316, 0.2614, 0.1114], ["C", "2i", 0.4098, 0.3286, 0.6274], ["C", "2i", 0.4174, 0.1625, 0.2378], ["C", "2i", 0.4692, 0.1339, 0.6199], ["H", "2i", 0.0437, 0.6104, 0.7236], ["H", "2i", 0.058, 0.0855, 0.3983], ["H", "2i", 0.1281, 0.0867, 0.8591], ["H", "2i", 0.2836, 0.8569, 0.0567], ["H", "2i", 0.3239, 0.3332, 0.6902], ["H", "2i", 0.3557, 0.4103, 0.5487], ["H", "2i", 0.3668, 0.0946, 0.5999], ["H", "2i", 0.3764, 0.5626, 0.1794], ["H", "2i", 0.4446, 0.8727, 0.4438], ["H", "2i", 0.4879, 0.6348, 0.3521], ["O", "2i", 0.4478, 0.2349, 0.3087], ["O", "2i", 0.4488, 0.9825, 0.2583], ["N", "2i", 0.2027, 0.3241, 0.929], ["N", "2i", 0.2799, 0.1864, 0.0338], ["N", "2i", 0.2921, 0.4489, 0.0608], ["Br", "2i", 0.0645, 0.728, 0.38]]}}, "values": {"formation_energy_eV_per_atom": -0.111, "energy_above_hull_meV_per_atom": 290, "cohesive_energy_eV_per_atom": 5.12, "band_gap_eV": 3.18, "gap_is_direct": false, "least_direct_gap_eV": 3.23, "density_g_per_cm3": 1.81, "volume_Å3_per_atom": 10.12, "magnetic_order": "none", "covalent_groups_of_non_metals_per_formula_unit": {"C13H10BrN3O2": 1}, "dimensions_of_bonding": 0, "is_polar": false, "nearest_neighbours_Å": {"C–H": 1.08, "C–O": 1.22, "C–N": 1.32, "C–C": 1.35, "C–Br": 1.91}, "neighbours": {"C1, C3, C4 and C8": "1 H at 1.08 Å and 2 C at 1.35 to 1.44 Å (C–C–C 119 to 121°)", "C2": "2 C at 1.38 and 1.40 Å (123° apart) and 1 Br at 1.91 Å", "C5 and C6": "3 C at 1.40 to 1.44 Å", "C7 and C10": "2 N at 1.32 to 1.38 Å and 1 C at 1.42 to 1.46 Å", "C9": "1 H at 1.08 Å, 1 C at 1.35 Å and 1 N at 1.39 Å (C–C–N 119°)", "C11": "3 H at 1.09 Å and 1 C at 1.50 Å", "C12": "2 O at 1.22 and 1.33 Å (126° apart) and 1 C at 1.46 Å", "C13": "2 H at 1.09 Å (108° apart), 1 O at 1.45 Å and 1 C at 1.50 Å (O–C–C 107°)", "H1, H2, H3, H4, H5, H6, H7, H8, H9 and H10": "1 C at 1.08 to 1.09 Å", "O1": "1 C at 1.22 Å", "O2": "2 C at 1.33 and 1.45 Å (116° apart)", "N1 and N2": "1 C at 1.32 to 1.33 Å and 1 N at 1.35 Å (C–N–N 107 to 109°)", "N3": "3 C (1 at 1.37, 1 at 1.38 and 1 at 1.39 Å)", "Br": "1 C at 1.91 Å"}, "lowest_mixture_of_other_formulas": [{"formula": "C", "share_of_atoms": 0.414}, {"formula": "NH4CH2O2N", "space_group": "Ibam", "share_of_atoms": 0.379, "formation_energy_eV_per_atom": -0.731, "structure_is_from": "the Materials Project"}, {"formula": "NH4Br", "space_group": "P-43m", "share_of_atoms": 0.207, "formation_energy_eV_per_atom": -0.6, "structure_is_from": "the Materials Project"}], "energy_above_that_mixture_meV_per_atom": 290}, "measured": ["Measured at an unlisted temperature: a = 7.692 Å, b = 7.901 Å, c = 11.323 Å, α = 72.27°, β = 88.36° and γ = 75.68° (Devi et al., Chemical Communications, 2022; COD 7130166). The relaxed volume is 7.5% smaller. In the measured cell, the relaxed fractional coordinates put every atom but H within 0.18 Å of its measured place, and every H within 0.39 Å. A measured place of H is often rough, above all where it was found with X-rays, which hardly see H and put it too near the atom that it is bonded to."], "notes_on_the_results": {"notes": ["DFT reaches this structure both by itself and after a learned potential has taken the relaxation's first steps. No distortion of lower symmetry was looked for, except any that an order of spins or orbitals brings, so the crystal may be unstable against one.", "Its volume ends 7% smaller than in the measured structure from which it began. The calculation leaves out thermal and zero-point expansion.", "The strongest bonds, judged by their lengths, form separate C₁₃H₁₀O₂N₃Br groups, and the shortest contact between those is H–H at 2.20 Å. Between atoms other than H it is C–O at 3.18 Å.", "No moments survive from a start with parallel spins.", "The band gap is indirect, from Γ to a point near k = (0, 0.4, 0.22). The least direct gap lies at a point near k = (0.04, −0.16, 0.07). Here k is in the reciprocal axes of the conventional cell."]}, "run_times": {"relaxation_and_ground_state": ["The learned potential PET-MAD, first guess at the structure, which DFT may not use (58 atoms): 43 s on 4 vCPUs (AMD EPYC).", "r²SCAN+rVV10 single point, 2 runs (58 atoms, 18 k-points, spin-polarised): 9 to 24 s each on 16 vCPUs.", "r²SCAN+rVV10 relaxation, 5 runs (58 atoms): from 18 s (18 k-points, 2 steps) to 36 s (75 k-points, 2 steps) on 16 vCPUs, summing to 2.1 min.", "r²SCAN+rVV10 single point with band energies, 2 runs (58 atoms, 18 k-points): 26 s (bands at 107 k-points) and 26 s (bands at 45 k-points) on 16 vCPUs.", "Together these used 60 vCPU-minutes."]}}